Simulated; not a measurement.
{"formula": "PbCe4S8", "space_group": "C2/m", "property": "electric field gradients and quadrupole couplings", "method": {"name": "r²SCAN+rVV10", "program": "dft", "known_error": "In our tests on 74 crystals, none a known magnet or with a U, 83 quadrupole couplings lay typically 10% from the measured ones, but small ones can be far off, and in four salts with nearly degenerate d orbitals Fe's Mössbauer splittings were mostly 1.6 to 3 times too large."}, "notes": ["The gradients are for atoms at rest. Vzz is the tensor's principal value of largest size. A coupling is the size of eQVzz/h, for the isotope's tabulated quadrupole moment Q (Stone, IAEA, INDC(NDS)-0833, 2021). A site's number counts its element's sites in the structure's order.", "Spin–orbit coupling is left out, which can move the gradients at and beside Pb and Ce. In our tests it moved some heavy elements' by next to nothing, and Bi's in Bi₂Se₃ by over half.", "We haven't compared a gradient at Pb with measurement, so the known error doesn't cover it.", "The gradients are those of the magnetic state, whose order, uneven filling of the orbitals or slight distortion can give a site a gradient or an asymmetry that the structure's symmetry forbids. Where it makes a site's atoms differ, the largest is given. An NQR line leaves out the hyperfine field of that order, which would split it.", "The remaining notes are on the crystal's structure and ground state.", "r²SCAN leaves the 4f electron of trivalent Ce at the Fermi level, which can make an insulator a metal. A partly filled 4f shell has several states in r²SCAN, and a calculation can end in one that is up to 0.1 eV per atom above the lowest.", "r²SCAN+rVV10 can give a metal moments that are too large, or that the real one lacks, and can choose the wrong order."], "caution": "Some of these results are doubtful; see the notes after them.", "structure": {"cell": {"a": 13.113, "b": 8.307, "c": 9.531, "beta": 131.4}, "sites": [["Pb", "2a", 0, 0, 0], ["Ce", "4h", 0, 0.2559, 0.5], ["Ce", "4i", 0.2851, 0, 0.0019], ["S", "4i", 0.0017, 0, 0.6915], ["S", "4i", 0.461, 0, 0.6562], ["S", "8j", 0.2277, 0.2247, 0.1696]], "relaxed_in": "r²SCAN+rVV10", "starting_structure": "a calculated one from the Alexandria database"}, "values": {"sites": {"Pb": {"Vzz_1e21_V_per_m2": -13.5, "asymmetry": 0.11}, "Ce1": {"Vzz_1e21_V_per_m2": null}, "Ce2": {"Vzz_1e21_V_per_m2": null}, "S1": {"Vzz_1e21_V_per_m2": 3.21, "asymmetry": 0.32, "Vzz_axis": "along c (towards a neighbouring Pb)", "isotope": "33S", "quadrupole_coupling_size_MHz": 5.39, "highest_NQR_line_MHz": 2.74}, "S2": {"Vzz_1e21_V_per_m2": -0.96, "asymmetry": 0.95, "Vzz_axis": "at 12° to its shortest bond (to Ce)", "isotope": "33S", "quadrupole_coupling_size_MHz": 1.61, "highest_NQR_line_MHz": 0.92}, "S3": {"Vzz_1e21_V_per_m2": 3.11, "asymmetry": 0.69, "Vzz_axis": "towards a neighbouring Pb", "isotope": "33S", "quadrupole_coupling_size_MHz": 5.23, "highest_NQR_line_MHz": 2.81}}}, "ground_state": {"method": "r²SCAN+rVV10", "program": "dft", "energy_above_hull_meV_per_atom": 156, "magnetic_order": "antiferromagnetic"}, "notes_on_the_results": {"notes": ["In 10²¹ V/m², Vzz comes out as +9.14 (asymmetry 0.21) at Ce1 and +11.2 (asymmetry 0.07) at Ce2. That isn't given as a value, since the f shell may be partly filled, and this calculation can't be relied on for which of its orbitals are filled.", "By Löwdin's projections, S1's p orbital along the axis of Vzz holds 1.49 electrons, and the two across it 1.58 each on average; S2's p orbital along the axis of Vzz holds 1.53 electrons, and the two across it 1.55 each on average; S3's p orbital along the axis of Vzz holds 1.49 electrons, and the two across it 1.58 each on average. These counts move charge from anions to cations, so they compare only between sites with like neighbours, and to about 0.03 electron. In our tests an imbalance of under 0.2 electron followed the gradient poorly.", "At Pb, a coarser mesh of k-points may change the gradient by up to a quarter, or by 0.04 × 10²¹ V/m² where it is small.", "Where the asymmetry is near 1, Vzz's sign and axis say little."]}, "run_times": {"this_property": ["r²SCAN+rVV10 single point with electric field gradients, 2 runs (26 atoms, spin-polarised): 2.7 min (75 k-points) and 5.0 min (128 k-points) on 16 vCPUs (Intel Xeon).", "r²SCAN+rVV10 single point (26 atoms, 120 k-points, spin-polarised): 4.8 min on 16 vCPUs (Intel Xeon).", "Together these used 3.3 vCPU-hours."]}}